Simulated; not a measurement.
{"material": "amorphous Si₈₇B₁₃ oxynitride with 31% N", "nominal_atomic_percent": {"B": 4.86, "N": 19.41, "O": 43.21, "Si": 32.52}, "how_its_cells_were_made": "The learned potential PET-MAD-S 1.6 cooled 6 melts of about 99 atoms (starting temperature 4100 to 4400 K) at 110 to 120 K/ps, with its pressure corrected to DFT's, to 45% of their starting temperature, and then to 300 K in a few ps. VASP, in r²SCAN+rVV10 without spin, then relaxed each glass's atoms and volume at 0 K. Springs kept the hot anions from pairing. So fast a quench leaves more disorder than a real glass has, and the composition may really crystallise or unmix.", "cell": "Number 4 of 6. One cell's values scatter about the glass's.", "atoms_in_the_cell": {"B": 5, "N": 19, "O": 43, "Si": 32}, "structure": {"method": "A learned potential's quench, last relaxed in r²SCAN+rVV10 by our DFT code.", "cubic_cell_side_angstrom": 10.822, "positions_angstrom": {"B": [[3.54, 7.18, 3.16], [10.15, 9.34, 1.38], [1.78, 5.25, 6.47], [3.23, 0.83, 1.68], [3.87, 1.4, 4.16]], "N": [[3.76, 3.15, 9.56], [1.48, 0.37, 4.64], [6.07, 8.19, 8.43], [5.03, 8.89, 0.08], [4.74, 4.43, 5.84], [8.75, 9.14, 8.21], [0.33, 2.33, 5.71], [7.31, 9.18, 1.79], [4.38, 0.38, 5.18], [2.21, 3.94, 6.91], [0.32, 5.22, 6.55], [3.74, 7.47, 1.79], [1.44, 6.07, 1.3], [3.92, 0.15, 8.97], [10.11, 10.57, 6.77], [6.58, 10.28, 9.77], [3.1, 2.51, 4.71], [2.57, 6.26, 5.87], [8.5, 1.18, 8.61]], "O": [[8.02, 6.3, 8.41], [7.1, 0.05, 6.53], [1.69, 1.38, 9.43], [7.06, 4.81, 4.59], [10.15, 4.32, 1.41], [6.12, 4.7, 9.55], [2.01, 0.42, 7.01], [0.35, 7.53, 5.06], [4.93, 9.43, 2.91], [7.77, 7.92, 10.45], [10.65, 2.91, 8.18], [3.76, 8.58, 8.36], [3.91, 1.15, 2.84], [7.17, 4.16, 7.15], [10.66, 6.08, 10.26], [8.33, 6.53, 2.96], [0.03, 8.64, 0.42], [4.31, 2.17, 7.18], [0.96, 9.74, 8.74], [7.43, 8.67, 4.13], [2.26, 7.53, 10.32], [2.53, 9.03, 5.93], [2.72, 1.87, 0.96], [7.69, 1.35, 0.42], [6.04, 1.95, 9.14], [6.37, 2.34, 5.39], [10.05, 2.06, 10.61], [9.29, 2.08, 2.38], [3.92, 5.36, 0.13], [9.81, 8.68, 2.54], [1.32, 3.78, 10.56], [2.52, 7.88, 3.71], [4.33, 6.3, 3.85], [10.71, 7.67, 7.47], [8.92, 6.38, 5.56], [5.01, 7.13, 6.27], [9.84, 10.64, 1.14], [0.82, 2.89, 3.12], [6.69, 0.3, 3.9], [9.51, 4.33, 3.92], [8.55, 3.84, 9.34], [4.19, 5.89, 8.42], [3.09, 10.34, 1.31]], "Si": [[6.74, 9.07, 0.19], [6.49, 9.68, 3.21], [8.46, 10.7, 7.47], [10.13, 3.42, 2.74], [7.18, 0.97, 9.73], [4.15, 9.08, 1.49], [4.49, 4.75, 9.57], [3.58, 3.24, 6.21], [0.77, 7.25, 0.13], [4.5, 1.8, 8.75], [2.97, 6.54, 0.65], [0.52, 3.55, 6.89], [4.99, 9.47, 9.23], [4.73, 7.36, 7.87], [2.35, 2.57, 10.36], [8.3, 8.16, 2.82], [4.23, 6.0, 5.44], [7.45, 4.79, 8.62], [6.37, 3.92, 5.76], [9.45, 2.5, 9.15], [7.68, 7.87, 8.81], [0.49, 0.67, 6.07], [2.84, 10.57, 5.59], [10.37, 6.68, 6.2], [0.47, 4.93, 0.48], [8.45, 5.53, 4.24], [2.19, 0.03, 8.69], [10.45, 9.21, 7.88], [1.94, 7.7, 5.18], [6.14, 0.73, 5.37], [9.22, 1.3, 0.96], [1.45, 2.13, 4.38]]}}, "density": {"method": "The volume that VASP's r²SCAN+rVV10 gave after the learned potential's quench.", "known_error": "It was 4% from the measured density (root mean square) in 45 oxide glasses and dense films.", "g_per_cm3": 2.5}, "thermal_conductivity": {"method": "Calculated by the harmonic theory of Allen and Feldman, in r²SCAN+rVV10 without spin, by our plane-wave PAW DFT code. That relaxed the cell's atoms again at its volume, to 0.003 eV/Å, and found its force constants by perturbation theory, at 500 eV and Γ. They were interpolated to 4×4×4 wavevectors, with the long-ranged forces of the Born charges. A mode's diffusivity sums its couplings to the others by the heat flux, and we gave that sum's delta function a Gaussian's standard deviation of 1.8 meV, which is four spacings of the lower half of the modes. The modes have Bose–Einstein statistics, and the structure is frozen at every temperature. Anharmonicity, the long free paths of sound waves, any electrons' heat and a film's interfaces are left out.", "known_error": "It usually reads low, and it failed its check on films. For about 55 bulk oxide glasses at room temperature, it gave a median 0.8 of the measured value, and 0.65 to 1.1 for eight in ten. About a quarter of those were measured as diffusivities, which we multiplied by our own heat capacities. For 19 oxide and nitride films the median was 0.8 too, but that range was 0.5 to 1.6, and it predicted the changes between one laboratory's films no better than assuming none. In–Zn and In–Ga–Zn oxides read 0.45 to 0.75, and no oxide of Hf or Zr could be checked. Other temperatures are nearly unchecked, and the cold values can be much lower still, as Si₃N₄'s was at 100 K.", "at_300_k_w_per_m_k": 0.991, "along_x_y_and_z_at_300_k_w_per_m_k": [0.902, 1.25, 0.821], "by_temperature_w_per_m_k": {"100 K": 0.426, "150 K": 0.634, "200 K": 0.788, "250 K": 0.903, "300 K": 0.991, "400 K": 1.11, "500 K": 1.19, "600 K": 1.24}}, "dielectric_response": {"method": "Perturbation theory in r²SCAN+rVV10 by our DFT code, on a shifted 2×2×2 mesh, with the ions' part from the harmonic modes at Γ. One soft mode can dominate that part in a cell.", "known_error": "These weren't themselves checked against measurements. In 356 oxide cells both constants were a median 2% above those of a method in VASP, whose static constant erred by about 25% against measured oxides. That one was 1.6 to 1.8 times too high for five of nine films with much La or Zr, and only 0.4 to 0.6 of the four highest measured constants, those of Nb₂O₅, SrTa₂O₆, LaLuO₃ and a bismuth borate.", "electronic_dielectric_constant": 2.68, "static_dielectric_constant": 4.87, "mean_born_charges_e": {"B": 2.19, "N": -2.03, "O": -1.74, "Si": 3.2}}, "run_times": ["r²SCAN+rVV10 relaxation, perturbation theory with a field and Allen–Feldman sums in our DFT code (99 atoms): 428 s on 16 vCPUs (AMD EPYC)."]}